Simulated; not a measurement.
{"formula": "LaZn7", "space_group": "Immm", "property": "orbital make-up of the electronic states", "method": {"name": "r²SCAN, with Löwdin's projections of the states", "program": "our DFT code", "known_error": "In our tests on 61 crystals, our DFT code and VASP agreed within 0.05 eV on a centre and 1 point on a share nine times in ten, but another choice of orbitals often changes a share by 10 to 60% of itself, and typically moves a centre by 0.1 eV, or by 0.3 for an early metal's d and 0.7 for a metal's p."}, "notes": ["Our DFT code projects the states on free atoms' orbitals, made orthogonal by Löwdin's method, and our own script averages over energy, so counts and shares are approximate.", "A shell's centre is the mean energy of the middle 80% of its filled states, over all its element's atoms, and its marks are the means around their 10% and 90% points. Its count includes its share of the bonds, so a formally empty shell has one too.", "In our tests against measurement (in arXiv:1505.05245 and arXiv:2007.11150), r²SCAN put the d states of Zn and Cd 1.6 to 3.2 eV too high.", "Energies are from the Fermi level, and states are counted down to −12 eV, or −17 for La 5d and Zn 3d. A shell may have gaps between its marks, so its centre is a mean and needn't be a level. Weight in a distant band can pull a mark far out, and the centre too.", "Densities of states are of both spins, and are converged to about 5%, except beside narrow peaks and in dips. Those at the Fermi level are averaged over about 0.1 eV, so beside a steep edge they take in its tail.", "The d shell of La is wide enough to take in part of the neighbours' states, so its weight in the filled states and at the Fermi level can be too high.", "The f shell of La is empty in the free atom, so its count is mixed in from other states, and its weight in the filled states and at the Fermi level depends much on the projection."], "caution": "Some of these results are doubtful; see the notes after them.", "values": {"filled_shells": {"La 5d": {"electrons_per_atom": 3.0, "centre_eV": -1.97, "lower_mark_eV": -6.1, "upper_mark_eV": -0.3}, "La 4f": {"electrons_per_atom": 0.2, "centre_eV": -1.35, "lower_mark_eV": -5.2, "upper_mark_eV": -0.1}, "Zn 3d": {"electrons_per_atom": 10.0, "centre_eV": -7.44, "lower_mark_eV": -8.1, "upper_mark_eV": -6.9}}, "states_at_the_fermi_level_per_eV_per_atom": 0.34, "mean_states_per_eV_per_atom_in_ranges_from_the_fermi_level": {"−1.5 to 0 eV": 0.43, "−0.3 to 0 eV": 0.39, "0 to 0.3 eV": 0.28, "0 to 1.5 eV": 0.28}, "shares_at_the_fermi_level_percent": {"La 5d": 31, "La 4f": 4, "Zn 3d": 2, "the rest": 63}, "states_at_the_fermi_level_per_eV_per_atom_of_its_element": {"La 5d": 0.84, "La 4f": 0.11, "Zn 3d": 0.006}}, "structure": {"cell": {"a": 4.099, "b": 7.033, "c": 9.73}, "sites": [["La", "2a", 0, 0, 0], ["Zn", "2d", 0.5, 0, 0.5], ["Zn", "4j", 0.5, 0, 0.2502], ["Zn", "8l", 0, 0.1824, 0.3608]], "relaxed_in": "r²SCAN", "starting_structure": "a calculated one from the Alexandria database"}, "ground_state": {"method": "r²SCAN", "program": "our DFT code", "energy_above_hull_meV_per_atom": 46, "magnetic_order": "none"}, "notes_on_the_results": {"notes": ["Within 1.5 eV of the Fermi level the density of states, per eV and atom and averaged over about 0.1 eV, is highest (0.52) at −1.15 eV. It stays above half of that from −2.83 to +1.03 eV, which reaches beyond those 1.5 eV. Within 1.5 eV of the Fermi level it is lowest (0.25) at +1.30 eV.", "The rest of the states lies in shells that aren't named, such as most elements' outer s, or in no orbital, as between the atoms. At the Fermi level it is so large that the named shells are a poor description. Most metals' empty p shells aren't projected on, so their neighbours' counts and shares take in part of that weight."]}, "run_times": {"this_property": ["Our DFT code, r²SCAN single point with density of states (8 atoms, 10×10×10 k-mesh, 19×19×19 k-mesh for the density of states): 51 s on 16 vCPUs (AMD EPYC)."]}}